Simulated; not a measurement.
{"formula": "RhSi", "space_group": "P2_1/c", "property": "surface energy and work function", "of": {"face": "(0 1 0)", "termination": "RhSi, with RhSi at 0.96 Å beneath it as cut"}, "method": {"name": "r²SCAN on a slab", "program": "dft", "known_error": "In our r²SCAN tests, work functions were 0.2 eV too low on average and up to 0.7 (37 faces of 16 crystals), and five elements' mean surface energies within 21% of measurement; compounds' are untested."}, "notes": ["The surface stress is rough: in our test on one face of a metal, it went from 0.8 to 1.9 N/m with the mesh and the thickness.", "The cut breaks 26.0 Rh–Si (2.40 to 2.46 Å), 17.3 Rh–Rh (2.81 to 2.98 Å) and 4.3 Si–Si (2.65 Å) bonds per nm², for the two new faces together.", "The slab is bare and stoichiometric. A learned potential (PET-OMat) chose its cut and starting positions, from which r²SCAN relaxed it. A reconstruction may have been missed, and no other thickness was tried.", "The remaining notes are on the crystal's structure and ground state.", "A real form can lie above another if it is made at high pressure or temperature. DFT can also misrank two forms, as r²SCAN puts rutile above anatase, and hcp Co above bcc."], "caution": "The crystal's structure or ground state is in some doubt; see the notes after the results.", "structure": {"cell": {"a": 4.563, "b": 4.567, "c": 5.584, "beta": 114.92}, "sites": [["Rh", "4e", 0.2, 0.1432, 0.3802], ["Si", "4e", 0.2851, 0.646, 0.5555]], "relaxed_in": "r²SCAN", "starting_structure": "a measured one from the Crystallography Open Database", "slab": {"atoms": 24, "thickness_A": 13.7, "surface_cell": {"a": 4.56, "b": 5.53, "gamma": 66.4}}}, "values": {"surface_energy_J_per_m2": 1.88, "work_function_eV": 4.52, "tensile_surface_stress_averaged_over_directions_N_per_m": 2.9, "outer_atoms_move_out_from_slab_middle_A": {"Si": -0.19, "Rh": -0.16}}, "ground_state": {"method": "r²SCAN", "program": "dft", "energy_above_hull_meV_per_atom": 24, "magnetic_order": "none"}, "notes_on_the_results": {"notes": ["The remaining notes are on the crystal's structure and ground state.", "The crystal lies 24 meV per atom above another structure of this formula, one from the Materials Project in space group Pnma."]}, "run_times": {"this_property": ["The learned potential PET-OMat, first guess at the structure, which DFT may not use (8 atoms): 11 s on 4 vCPUs (AMD EPYC).", "The learned potential PET-OMat, screening and relaxations of candidate slabs, 3 runs (at most 112 atoms): from 29 s (1 face) to 2.1 min (14 faces) on 16 vCPUs (Intel Xeon), summing to 3.3 min.", "r²SCAN relaxation in a fixed cell, 3 runs (cell with vacuum): from 29 s (24 atoms, 56 k-points, 5 steps) to 39 s (24 atoms, 64 k-points, 6 steps) on 16 vCPUs (AMD EPYC), summing to 1.8 min.", "r²SCAN single point, 6 runs: from 11 s (8 atoms, 1,872 k-points) to 33 s (24 atoms, 120 k-points, cell with vacuum) on 16 vCPUs (AMD EPYC), summing to 2.2 min.", "Together these used 1.9 vCPU-hours.", "These runs were for 3 cuts of its faces together."]}}